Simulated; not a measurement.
{"formula": "CaMnTeO6", "space_group": "P312", "property": "surface energy and band edges", "of": {"face": "(1 0 -1 0)", "terminations": ["CaO2, with Te at 1.47 Å beneath it as cut", "Mn, with 2 O at 0.16 Å beneath it as cut"]}, "method": {"name": "r²SCAN+U (U = 1.7 eV on Mn) on a slab, with HSE06 for the band edges that are marked so", "program": "dft"}, "notes": ["The cut breaks 7.8 Ca–O (2.38 Å) and 7.8 Mn–O (1.91 Å) bonds per nm², for the two new faces together.", "The slab's two sides differ, so its energy and stress are their means, and any pair of numbers is in the order of the terminations.", "With a U, the d or f electrons at a face may have several states, and no other was sought.", "The slab is bare and stoichiometric. A learned potential (PET-OMat) chose its cut and starting positions, from which r²SCAN+U relaxed it, with its middle held.", "The values leave out spin–orbit coupling.", "The remaining notes are on the crystal's structure and ground state.", "In our tests on oxides, the gap in r²SCAN with a U missed measured ones by 0.5 eV on average, and was about as often too wide as too narrow.", "r²SCAN+U can choose the wrong magnetic order, or give one to a crystal that really has none."], "caution": "Some of these results are doubtful; see the notes after them.", "values": {"mean_surface_energy_J_per_m2": null, "ionisation_energy_eV": null, "electron_affinity_eV": null}, "structure": {"cell": {"a": 5.051, "c": 5.057}, "sites": [["Ca", "1a", 0, 0, 0], ["Mn", "1d", "1/3", "2/3", 0.5], ["Te", "1f", "2/3", "1/3", 0.5], ["O", "6l", 0.0031, 0.3732, 0.7099]], "relaxed_in": "r²SCAN+U (U = 1.7 eV on Mn)", "starting_structure": "a calculated one, made by putting other elements into a structure from the Materials Project or the Crystallography Open Database and relaxing it with the learned potential PET-OMat", "slab": {"atoms": 180, "thickness_A": 21.9, "surface_cell": {"a": 7.15, "b": 14.29, "gamma": 90.1}}}, "ground_state": {"method": "r²SCAN+U", "program": "dft", "energy_above_hull_meV_per_atom": 0, "magnetic_order": "antiferromagnetic"}, "notes_on_the_results": {"notes": ["The slab, or the cell that it's set against, may not have kept the crystal's state of spins and orbitals, since the slab has under a quarter of that cell's gap. So its figures are unreliable, and none is given as a value."], "on_the_method": {"known_error": "None applies, since it gives no value."}}, "run_times": {"this_property": ["The learned potential PET-OMat, first guess at the structure, which DFT may not use (36 atoms): 11 s on 4 vCPUs (AMD EPYC).", "The learned potential PET-OMat, screening and relaxations of candidate slabs, 7 runs: from 8 s (at most 96 atoms) to 7.4 min (at most 200 atoms, 6 faces) on 16 vCPUs (AMD EPYC), summing to 22 min.", "r²SCAN+U single point, 15 runs (spin-polarised): from 22 s (36 atoms, 24 k-points) to 11 min (108 atoms, 32 k-points, cell with vacuum) on 16 vCPUs (AMD EPYC), summing to 58 min.", "r²SCAN+U single point, 2 runs (180 atoms, 32 k-points, spin-polarised, cell with vacuum): 13 to 19 min each on 32 vCPUs (AMD EPYC).", "r²SCAN+U single point, 4 runs (spin-polarised): from 19 s (36 atoms, 36 k-points) to 5.7 min (36 atoms, 480 k-points) on 16 vCPUs (AMD EPYC), summing to 12 min.", "r²SCAN+U single point (108 atoms, 6 k-points, spin-polarised, cell with vacuum): 6 s on one H100 GPU.", "r²SCAN+U single point (36 atoms, 30 k-points, spin-polarised): 77 s on 4 vCPUs (Intel Xeon 6975P-C).", "r²SCAN+U relaxation in a fixed cell, 2 runs (108 atoms, 4 k-points, spin-polarised, cell with vacuum): 1.9 min (6 steps) and 1.9 min (5 steps) on 16 vCPUs (AMD EPYC).", "r²SCAN+U relaxation in a fixed cell, 6 runs (spin-polarised, cell with vacuum): from 2.3 min (144 atoms, 4 k-points, 3 steps) to 30 min (108 atoms, 18 k-points, 13 steps) on 16 vCPUs (AMD EPYC), summing to 57 min.", "r²SCAN+U relaxation in a fixed cell (180 atoms, 18 k-points, spin-polarised, cell with vacuum, 7 steps): 19 min on 32 vCPUs (AMD EPYC).", "r²SCAN+U single point with band energies, 4 runs (spin-polarised): from 13 s (36 atoms, 16 k-points, bands at 1 k-point) to 16 min (180 atoms, 12 k-points, bands at 14 k-points, cell with vacuum) on 16 vCPUs (AMD EPYC), summing to 38 min.", "r²SCAN+U single point with band energies (180 atoms, 32 k-points, bands at 17 k-points, spin-polarised, cell with vacuum): 24 min on 32 vCPUs (AMD EPYC).", "HSE06 single point with band energies (36 atoms, 16 k-points, bands at 2 k-points, spin-polarised): 1.9 min on 16 vCPUs (AMD EPYC).", "HSE06 single point, 4 runs (108 atoms, spin-polarised, cell with vacuum): from 10 min (4 k-points) to 28 min (6 k-points) on 16 vCPUs (AMD EPYC), summing to 60 min.", "Together these used 108 vCPU-hours and 6 s of an H100.", "These runs were for 5 cuts of its faces together."]}}